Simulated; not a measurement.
{"formula": "Mg4PdSb", "space_group": "C2/c", "property": "plasma frequency and Fermi velocity", "method": {"name": "r²SCAN", "program": "The DFT code and BoltzTraP2 26.3.1", "known_error": "In our tests on 28 metals, its plasma frequencies missed the measured ones by 13% in the median and were mostly too high, most of all in the magnets Fe and FeSn, at 1.7 and 2.6 times the measured."}, "notes": ["BoltzTraP2 interpolated the bands from 601 irreducible k-points. The sums over the Fermi surface are at 300 K, without spin–orbit coupling. The plasma frequency is Drude's, unscreened. All electrons are taken to have one mean free path λ, which isn't calculated. Correlations that make electrons heavier are left out."], "structure": {"cell": {"a": 7.843, "b": 12.603, "c": 5.608, "beta": 104.18}, "sites": [["Mg", "8f", 0.1062, 0.1667, 0.0388], ["Mg", "8f", 0.2164, 0.4306, 0.3992], ["Pd", "4e", 0, 0.0015, 0.25], ["Sb", "4e", 0, 0.6391, 0.25]], "relaxed_in": "r²SCAN", "starting_structure": "a calculated one from the Alexandria database"}, "values": {"plasma_frequency_eV": 3.37, "rms_fermi_velocity_1e5_m_per_s": 5.85, "resistivity_times_mean_free_path_1e-16_ohm_m2": 27.7, "lowest_plasma_frequency_eV": 2.9, "highest_plasma_frequency_eV": 4.12, "resistivity_times_mean_free_path_along_best_axis_1e-16_ohm_m2": 20.9, "resistivity_times_mean_free_path_along_worst_axis_1e-16_ohm_m2": 34.4}, "ground_state": {"method": "r²SCAN", "program": "dft", "energy_above_hull_meV_per_atom": 95, "magnetic_order": "none"}, "notes_on_the_results": {"notes": ["The plasma frequency is 4.12 eV at 8° from [101], 2.93 along b and 2.90 at 12° from [10−1], with a root mean square of 3.37. On their own k-mesh, these sums have 0.28 states per eV and atom at the Fermi level.", "The resistivity times λ is 20.9 × 10⁻¹⁶ Ω m² at 11° from [101], 31.6 along b and 34.4 at 8° from [10−1], with a harmonic mean of 27.7."]}, "run_times": {"this_property": ["r²SCAN single point with band energies, 5 runs (12 atoms, 200 k-points): from 10 s (bands at 84 k-points) to 20 s (bands at 320 k-points) on 16 vCPUs (AMD EPYC), summing to 77 s.", "BoltzTraP2, band interpolation and Boltzmann transport, 3 runs (12 atoms, 4 bands): from 3 s (84 irreducible k-points) to 6 s (601 irreducible k-points) on 4 vCPUs (AMD EPYC), summing to 13 s.", "Together these used 21 vCPU-minutes."]}}